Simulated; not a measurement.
{"formula": "C2H9Ag2N2S3Sb", "space_group": "Pc", "property": "effective masses", "method": {"name": "r²SCAN+rVV10 without spin–orbit coupling or phonons, as the bare bands' conductivity masses, averaged over each edge's carriers at 300 K", "program": "The DFT code and BoltzTraP2 26.3.1", "known_error": "We have no test on bands as narrow as its holes', whose masses depend strongly on the functional, and whose real carriers often hop as small polarons, while in our tests the electrons' masses of 12 semiconductors were 8% off HSE06's."}, "notes": ["A carrier's mass is the harmonic mean over directions.", "The distance to the next band is the least at one k-point, among the states within 0.1 eV of the edge.", "Spin–orbit coupling on its heavy atoms can change the masses markedly.", "Values are capped at 50 mₑ. A heavier mass is only rough, and the interpolation's noise can make it far too light.", "Coordinates of k are in the reciprocal axes of the conventional cell.", "The remaining notes are on the crystal's structure and ground state.", "r²SCAN+rVV10 puts Cu's and Ag's filled d levels too high, so such a compound's gap is typically 0.6 to 1.1 eV too narrow, and can close."], "caution": "Some of these results are doubtful; see the notes after them.", "values": {"electron_mass_mₑ": 1.2, "electron_masses_by_direction_mₑ": {"at 7° from a": 0.46, "at 7° from the normal to the ab plane": 3.3, "along b": 25}, "electron_mass_within_layers_mₑ": 0.8, "electron_density_of_states_mass_mₑ": 3.3, "effective_density_of_conduction_states_at_300_K_per_cm3": 1.5e+20, "conduction_bottom_at": "near k = (0.52, 0, −0.19)", "distance_to_the_next_conduction_band_eV": 0.01, "hole_mass_mₑ": 4.3, "hole_masses_by_direction_mₑ": {"at 8° from the normal to the bc plane": 2.1, "at 8° from c": 4.6, "along b": "over 50"}, "hole_mass_within_layers_mₑ": 2.9, "hole_density_of_states_mass_mₑ": 9.0, "effective_density_of_valence_states_at_300_K_per_cm3": 6.8e+20, "valence_top_at": "near k = (0.3, 0.05, −0.42)", "distance_to_the_next_valence_band_eV": 0.0}, "structure": {"cell": {"a": 6.103, "b": 11.89, "c": 7.395, "beta": 119.11}, "sites": [["Ag", "2a", 0, 0.1046, 0], ["Ag", "2a", 0.4094, 0.115, 0.91], ["Sb", "2a", 0.5943, 0.1062, 0.4942], ["C", "2a", 0.1471, 0.4829, 0.7966], ["C", "2a", 0.9059, 0.4496, 0.1853], ["N", "2a", 0.1093, 0.3721, 0.7015], ["N", "2a", 0.9395, 0.339, 0.2863], ["H", "2a", 0.0692, 0.2913, 0.2686], ["H", "2a", 0.2054, 0.478, 0.9621], ["H", "2a", 0.275, 0.3296, 0.7595], ["H", "2a", 0.2967, 0.4729, 0.2844], ["H", "2a", 0.7518, 0.4935, 0.191], ["H", "2a", 0.7739, 0.2944, 0.2274], ["H", "2a", 0.8529, 0.4362, 0.023], ["H", "2a", 0.9948, 0.3248, 0.7364], ["H", "2a", 1.0049, 0.3509, 0.4496], ["S", "2a", 0.0155, 0.1004, 0.5368], ["S", "2a", 0.3906, 0.2323, 0.1961], ["S", "2a", 0.6533, 0.2365, 0.7694]], "relaxed_in": "r²SCAN+rVV10", "starting_structure": "a measured one from the Crystallography Open Database"}, "ground_state": {"method": "r²SCAN+rVV10", "program": "dft", "energy_above_hull_meV_per_atom": 50, "magnetic_order": "none"}, "notes_on_the_results": {"notes": ["Holes, whose edge lies at a point near k = (0.3, 0.05, −0.42): 2.11 mₑ at 8° from the normal to the bc plane, 4.61 at 8° from c and 81 along b, with a harmonic mean of 4.27. Within the layers the mass runs from 2.11 mₑ at 8° from the normal to the bc plane to 4.61 at 8° from c, with a harmonic mean of 2.90. Their density-of-states mass, with all bands and valleys, is 9.04 mₑ. At the edge's own wavevector, the next band lies 0.10 eV lower. Among the states within 0.1 eV of the edge, that vertical distance falls to zero.", "HSE06 puts the valence top near k = (0.29, 0.5, 0.04), so the holes' masses may differ from these."]}, "run_times": {"this_property": ["r²SCAN+rVV10 single point with band energies, 7 runs (38 atoms, 24 k-points): from 10 s (bands at 2 k-points) to 75 s (bands at 320 k-points) on 16 vCPUs (AMD EPYC), summing to 5.7 min.", "BoltzTraP2, band interpolation and Boltzmann transport (38 atoms, 7 bands, 636 irreducible k-points): 27 s on 4 vCPUs (AMD EPYC).", "Together these used 92 vCPU-minutes."]}}